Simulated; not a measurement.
{"formula": "AgCd2AtO6", "space_group": "R3", "property": "band gap", "method": {"name": "HSE06, without phonons or spin–orbit coupling, but for the values that name the coupling", "program": "dft", "known_error": "In our tests HSE06 closed several narrow gaps, of up to 0.3 eV, and an optical one of 0.75 eV. A zero can also be false where the real crystal has a lower symmetry."}, "notes": ["The calculation keeps the crystal's symmetry, so it could miss a gap that needs orbitals or charges to order, or atoms to pair.", "The remaining notes are on the crystal's structure and ground state.", "Nearly all the compounds of At from which the hull is built are copies of like elements' compounds, so a missing competing phase is likelier than usual.", "Spin–orbit coupling, left out unless a result names it, is strong in At. In our r²SCAN tests it raised four astatides' formation energies by 0.2 eV per At atom, lowered KAtF₄'s by as much, and narrowed the astatides' gaps by up to 0.9 eV.", "r²SCAN puts Cu's and Ag's filled d levels too high, so such a compound's gap is typically 0.8 to 1.5 eV too narrow, and can close."], "structure": {"cell": {"a": 5.694, "c": 14.788}, "sites": [["Ag", "3a", 0, 0, 0], ["Cd", "3a", 0, 0, 0.2168], ["Cd", "3a", 0, 0, 0.7241], ["At", "3a", 0, 0, 0.5074], ["O", "9b", -0.0063, 0.3747, 0.7685], ["O", "9b", 0.0128, 0.7258, 0.5947]], "relaxed_in": "r²SCAN", "starting_structure": "a guess, made by putting other elements into another crystal's structure, with its cell estimated from like compounds, by learned potentials and a fit to DFT's volumes"}, "values": {"band_gap_eV": 0.0, "band_gap_with_spin_orbit_eV": 0.0}, "ground_state": {"method": "r²SCAN", "program": "dft", "energy_above_hull_meV_per_atom": 59, "band_gap_eV": 0.0, "band_gap_with_spin_orbit_eV": 0.0, "magnetic_order": "none"}, "notes_on_the_results": {"notes": ["The bands touch, cross or nearly do, so any gap is under 0.05 eV.", "The band edges aren't followed once the gap has closed, so how far the bands overlap or have crossed is unknown.", "When HSE06 is made self-consistent with spin–orbit coupling, any gap is still under 0.05 eV."]}, "run_times": {"this_property": ["HSE06 single point with band energies (10 atoms, 5×5×5 k-mesh, bands at 8 k-points): 2.0 min on 16 vCPUs (Intel Xeon).", "HSE06 single point (10 atoms, 5×5×5 k-mesh): 34 s on 16 vCPUs (Intel Xeon).", "HSE06+SOC single point with band energies (10 atoms, 5×5×5 k-mesh, bands at 1 k-point): 3.5 min on 32 vCPUs (Intel Xeon).", "Together these used 2.6 vCPU-hours."]}}